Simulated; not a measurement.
{"formula": "Tl3BBr6", "space_group": "Cmc2_1", "property": "electric field gradients and quadrupole couplings", "method": {"name": "r²SCAN+rVV10", "program": "dft", "known_error": "In our tests on 74 crystals, 83 quadrupole couplings of various elements lay typically 10% from the measured ones, and within 25% four times in five, though small ones can be far off."}, "notes": ["The gradients are for atoms at rest. Vzz is the tensor's principal value of largest size. A coupling is the size of eQVzz/h, for the isotope's tabulated quadrupole moment Q (Stone, IAEA, INDC(NDS)-0833, 2021). A site's number counts its element's sites in the structure's order.", "Spin–orbit coupling is left out, which can move the gradients at and beside Tl. In our tests it moved some heavy elements' by next to nothing, and Bi's in Bi₂Se₃ by over half.", "We haven't compared a gradient at Tl1 and Tl2 with measurement, so the known error doesn't cover it.", "The remaining notes are on the crystal's structure and ground state.", "Without spin–orbit coupling, the gap in r²SCAN+rVV10 of a halide of Tl or Pb is typically about 10% too narrow.", "With spin–orbit coupling a gap in r²SCAN+rVV10 is usually too narrow, so it needn't be nearer the real one than the gap without."], "caution": "Some of these results are doubtful; see the notes after them.", "values": {"sites": {"Tl1": {"Vzz_1e21_V_per_m2": -2.53, "asymmetry": 0.73}, "Tl2": {"Vzz_1e21_V_per_m2": 15.8, "asymmetry": 0.82}, "B": {"Vzz_1e21_V_per_m2": 0.174, "asymmetry": 0.97, "isotope": "11B", "quadrupole_coupling_size_MHz": 0.171, "highest_NQR_line_MHz": 0.098}, "Br1": {"Vzz_1e21_V_per_m2": 48.9, "asymmetry": 0.04, "Vzz_axis": "towards a neighbouring B", "isotope": "79Br", "quadrupole_coupling_size_MHz": 365, "highest_NQR_line_MHz": 183}, "Br2": {"Vzz_1e21_V_per_m2": 47.1, "asymmetry": 0.1, "Vzz_axis": "along b (towards a neighbouring B)", "isotope": "79Br", "quadrupole_coupling_size_MHz": 352, "highest_NQR_line_MHz": 176}, "Br3": {"Vzz_1e21_V_per_m2": 46.0, "asymmetry": 0.15, "Vzz_axis": "towards a neighbouring B", "isotope": "79Br", "quadrupole_coupling_size_MHz": 343, "highest_NQR_line_MHz": 172}, "Br4": {"Vzz_1e21_V_per_m2": 4.75, "asymmetry": 0.69, "Vzz_axis": "at 19° to its shortest bond (to Tl)", "isotope": "79Br", "quadrupole_coupling_size_MHz": 35.4, "highest_NQR_line_MHz": 19.1}}}, "structure": {"cell": {"a": 10.984, "b": 15.825, "c": 7.772}, "sites": [["Tl", "4a", 0, 0.1062, 0], ["Tl", "8b", 0.1704, 0.4023, 0.0181], ["B", "4a", 0, 0.2943, 0.5742], ["Br", "4a", 0, 0.26, 0.3258], ["Br", "4a", 0, 0.4229, 0.595], ["Br", "8b", 0.152, 0.2502, 0.6921], ["Br", "8b", 0.1727, 0.0056, 0.267]], "relaxed_in": "r²SCAN+rVV10", "starting_structure": "a calculated one from the Alexandria database"}, "ground_state": {"method": "r²SCAN+rVV10", "program": "dft", "energy_above_hull_meV_per_atom": 58, "magnetic_order": "none"}, "notes_on_the_results": {"notes": ["By Löwdin's projections, Br1's p orbital along the axis of Vzz holds 1.38 electrons, and the two across it 1.89 each on average; Br2's p orbital along the axis of Vzz holds 1.40 electrons, and the two across it 1.88 each on average; Br3's p orbital along the axis of Vzz holds 1.40 electrons, and the two across it 1.87 each on average. These counts move charge from anions to cations, so they compare only between sites with like neighbours, and to about 0.03 electron. In our tests such counts followed large changes of a gradient, but not always those of about 10%.", "Where the asymmetry is near 1, Vzz's sign and axis say little.", "The remaining notes are on the crystal's structure and ground state.", "The crystal's relaxation moved far from the starting structure.", "The crystal's strongest bonds, judged by their lengths, formed chains before its relaxation, and now form a three-dimensional network."]}, "run_times": {"this_property": ["r²SCAN+rVV10 single point with electric field gradients (20 atoms, 75 k-points): 17 s on 16 vCPUs (Intel Xeon).", "r²SCAN+rVV10 single point (20 atoms, 75 k-points): 35 s on 16 vCPUs (Intel Xeon).", "Together these used 14 vCPU-minutes."]}}